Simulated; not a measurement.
{"formula": "LaMnGa4", "space_group": "Cmcm", "property": "electric field gradients and quadrupole couplings", "method": {"name": "r²SCAN", "program": "dft", "known_error": "In our tests on 74 crystals, none a known magnet or with a U, 83 quadrupole couplings lay typically 10% from the measured ones, but small ones can be far off, and in four salts with nearly degenerate d orbitals Fe's Mössbauer splittings were mostly 1.6 to 3 times too large."}, "notes": ["The gradients are for atoms at rest. Vzz is the tensor's principal value of largest size. A coupling is the size of eQVzz/h, for the isotope's tabulated quadrupole moment Q (Stone, IAEA, INDC(NDS)-0833, 2021). A site's number counts its element's sites in the structure's order.", "The gradients are those of the magnetic state, whose order, uneven filling of the orbitals or slight distortion can give a site a gradient or an asymmetry that the structure's symmetry forbids. Where it makes a site's atoms differ, the largest is given. An NQR line leaves out the hyperfine field of that order, which would split it.", "The remaining notes are on the crystal's structure and ground state.", "r²SCAN can give a metal moments that are too large, or that the real one lacks, and can choose the wrong order."], "caution": "Some of these results are doubtful; see the notes after them.", "structure": {"cell": {"a": 4.314, "b": 16.41, "c": 6.575}, "sites": [["La", "4c", 0, 0.3887, 0.25], ["Mn", "4c", 0, 0.7274, 0.25], ["Ga", "4a", 0, 0, 0], ["Ga", "4c", 0, 0.576, 0.25], ["Ga", "8f", 0, 0.1783, 0.0556]], "relaxed_in": "r²SCAN", "starting_structure": "a guess, made by putting other elements into a known structure and scaling its cell"}, "values": {"sites": {"La": {"Vzz_1e21_V_per_m2": -4.15, "asymmetry": 0.19, "isotope": "139La", "quadrupole_coupling_size_MHz": 20.7, "highest_NQR_line_MHz": 4.41}, "Mn": {"Vzz_1e21_V_per_m2": -2.96, "asymmetry": 0.09, "isotope": "55Mn", "quadrupole_coupling_size_MHz": 23.6, "highest_NQR_line_MHz": 7.06}, "Ga1": {"Vzz_1e21_V_per_m2": 4.93, "asymmetry": 0.87, "Vzz_axis": "at 55° to its shortest bond (to Ga)", "isotope": "69Ga", "quadrupole_coupling_size_MHz": 20.4, "highest_NQR_line_MHz": 11.4}, "Ga2": {"Vzz_1e21_V_per_m2": -8.1, "asymmetry": 0.78, "Vzz_axis": "along b (towards a neighbouring Mn)", "isotope": "69Ga", "quadrupole_coupling_size_MHz": 33.5, "highest_NQR_line_MHz": 18.4}, "Ga3": {"Vzz_1e21_V_per_m2": 6.87, "asymmetry": 0.66, "Vzz_axis": "at 45° to its shortest bond (to Mn)", "isotope": "69Ga", "quadrupole_coupling_size_MHz": 28.4, "highest_NQR_line_MHz": 15.2}}}, "ground_state": {"method": "r²SCAN", "program": "dft", "energy_above_hull_meV_per_atom": 97, "magnetic_order": "antiferromagnetic"}, "notes_on_the_results": {"notes": ["By Löwdin's projections, Ga1's p orbital along the axis of Vzz holds 0.55 electrons, and the two across it 0.67 each on average; Ga2's p orbital along the axis of Vzz holds 0.78 electrons, and the two across it 0.62 each on average; Ga3's p orbital along the axis of Vzz holds 0.68 electrons, and the two across it 0.81 each on average. These counts move charge from anions to cations, so they compare only between sites with like neighbours, and to about 0.03 electron. In our tests an imbalance of under 0.2 electron followed the gradient poorly.", "At La and Mn, a coarser mesh of k-points may change the gradient by up to a quarter, or by 0.04 × 10²¹ V/m² where it is small.", "Where the asymmetry is near 1, Vzz's sign and axis say little."]}, "run_times": {"this_property": ["r²SCAN single point with electric field gradients, 2 runs (24 atoms, spin-polarised): 55 s (192 k-points) and 86 s (420 k-points) on 16 vCPUs (AMD EPYC).", "r²SCAN single point (24 atoms, 192 k-points, spin-polarised): 85 s on 16 vCPUs (AMD EPYC).", "Together these used 60 vCPU-minutes."]}}